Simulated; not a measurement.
{"formula": "HgSO4", "space_group": "Pmn2_1", "property": "relaxed structure and ground state", "method": {"name": "r²SCAN+D3", "program": "dft", "in_general": "The crystal is relaxed with density functional theory in a plane-wave PAW code, using r²SCAN+D3, with spin. That is r²SCAN, a meta-GGA functional, with the D3(BJ) correction for dispersion forces. DFT starts from a learned potential's guess (PET-MAD or PET-OMat) where that lies near the starting structure, and from the starting structure too where the guess goes far. A few collinear magnetic orders are tried wherever a moment survives, and the relaxation keeps the starting symmetry unless such an order lowers it. All this is at 0 K, for perfectly ordered crystals, without zero-point energy, spin–orbit coupling or a Hubbard U. D3 adds an attraction between pairs of atoms, whose strength goes by their elements and their numbers of neighbours. It is used with Becke–Johnson damping and without its three-body term. D4 has one, but its pair terms differ too, since they depend on charges and have other fitted numbers. In the binding between layers, chains or molecules, that difference outweighed the triples in about half of 38 crystals that we compared. For some elements the pairs' strength can change abruptly with the number of neighbours, which put steps of up to 75 meV per atom in the energies of their measured crystals as we scaled the cells. Such steps turned up with Cr, Mn, Fe, Co, Ni, Ge, Mo, Tc, Ru, Pd, In, Sn, W, Re, Tl and Pb, though seldom with some of them."}, "values": {"volume_Å3_per_atom": 12.65, "density_g_per_cm3": 6.49, "formation_energy_eV_per_atom": -1.168, "band_gap_eV": 2.04, "least_direct_gap_eV": 2.51, "magnetic_order": "none"}, "structure": {"cell": {"a": 6.621, "b": 4.76, "c": 4.817}, "sites": [["Hg", "2a", 0, 0.1749, 0], ["S", "2a", 0, 0.6742, 0.4884], ["O", "2a", 0, 0.3678, 0.437], ["O", "2a", 0, 0.7138, 0.7922], ["O", "4b", 0.1775, 0.8105, 0.3544]], "relaxed_in": "r²SCAN+D3", "starting_structure": "a measured one from the Crystallography Open Database", "before_relaxation": {"space_group": "Pmn2_1", "cell": {"a": 6.572, "b": 4.778, "c": 4.812}, "sites": [["Hg", "2a", 0, 0.1724, 0], ["S", "2a", 0, 0.6745, 0.4944], ["O", "2a", 0, 0.3709, 0.432], ["O", "2a", 0, 0.7124, 0.7893], ["O", "4b", 0.1791, 0.8104, 0.3561]]}}, "measured": ["Measured at an unlisted temperature: a = 6.572 Å, b = 4.778 Å and c = 4.812 Å (Zeitschrift für Kristallographie 153, 121, 1980; COD 8103528). The relaxed volume is 0.5% larger. In the measured cell, the relaxed fractional coordinates put every atom within 0.03 Å of its measured place."], "notes_on_the_results": {"notes": ["Relaxed HgSO₄: space group Pmn2_1, 12 atoms in the primitive cell, 12.65 Å³ per atom, 6.49 g/cm³", "Neighbours: Hg has 8 O (4 at 2.25 to 2.41 and 4 at 2.70 to 2.86 Å). S has 4 O (2 at 1.48 and 2 at 1.49 Å). O1 has 1 S at 1.48 Å and 2 Hg at 2.30 and 2.86 Å. O2 has 1 S at 1.48 Å and 2 Hg at 2.41 and 2.75 Å. O3 has 1 S at 1.49 Å and 2 Hg at 2.25 and 2.70 Å.", "Formation energy: −1.168 eV per atom, from solid Hg (space group R-3m), orthorhombic S₈ (space group Fddd) and O₂ molecules.", "Magnetism: no moments survive from a start with parallel spins.", "Band gap (r²SCAN+D3): 2.04 eV, indirect, from the zone-boundary point k = (0.5, 0, 0.5) to Γ. The least direct gap is 2.51 eV, at Γ. Here k is in the reciprocal axes of the conventional cell."]}, "run_times": {"this_calculation": ["r²SCAN+D3 single point, 2 runs (12 atoms): 14 s (72 k-points, spin-polarised) and 16 s (240 k-points) on 4 vCPUs.", "r²SCAN+D3 relaxation (12 atoms, 72 k-points, 7 steps): 15 s on 4 vCPUs (AMD EPYC).", "r²SCAN+D3 single point with band energies, 3 runs (12 atoms, 72 k-points): from 8 s (bands at 10 k-points) to 18 s (bands at 103 k-points) on 4 vCPUs (AMD EPYC), summing to 37 s.", "s-dftd3, D3 dispersion energies at several volumes (12 atoms): 1 s on 4 vCPUs (AMD EPYC).", "Together these used 5.5 vCPU-minutes."]}}